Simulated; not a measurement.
{"formula": "C2H8Cl3MnN", "space_group": "P2_1/c", "property": "band gap and magnetic moments under pressure", "method": {"name": "r²SCAN+rVV10, from cells of slightly less and more volume with the shape and atoms relaxed, at 0 K", "program": "dft", "known_error": "In our tests of r²SCAN on nine mostly stiff crystals without moments, the gap's dE/d ln V was on average 1.0 eV from the measured one and its dE/dP 7 meV per GPa, though a soft crystal's error per GPa can be many times that, and those tests say nothing of a magnet's slopes."}, "notes": ["Its molecules, chains or layers are only weakly bound to one another, so the modulus, and any slope per GPa, is rough.", "The remaining notes are on the crystal's structure and ground state.", "Without a U, the gap in r²SCAN+rVV10 of a compound with moments on an open d shell can be several times too narrow.", "r²SCAN+rVV10 can choose the wrong magnetic order, or give one to a crystal that really has none."], "caution": "Some of these results are doubtful; see the notes after them.", "structure": {"cell": {"a": 8.592, "b": 13.032, "c": 6.342, "beta": 99.45}, "sites": [["N", "4e", 0.2304, 0.0552, 0.179], ["H", "4e", 0.1172, 0.0409, 0.4466], ["H", "4e", 0.1286, 0.0733, 0.0764], ["H", "4e", 0.191, 0.1656, 0.4051], ["H", "4e", 0.2454, 0.523, 0.6721], ["H", "4e", 0.3244, 0.0646, 0.5048], ["H", "4e", 0.3499, 0.1894, 0.1142], ["H", "4e", 0.3669, 0.0843, 0.9387], ["H", "4e", 0.4737, 0.0839, 0.2057], ["Mn", "4e", 0.1968, 0.745, 0.0215], ["C", "4e", 0.2146, 0.0837, 0.4009], ["C", "4e", 0.365, 0.1068, 0.1033], ["Cl", "4e", -0.0052, 0.6684, 0.7193], ["Cl", "4e", 0.1919, 0.6025, 0.2802], ["Cl", "4e", 0.3939, 0.6669, 0.8144]], "relaxed_in": "r²SCAN+rVV10", "starting_structure": "a calculated one from the Materials Project"}, "values": {"gap_slope_with_pressure_meV_per_GPa": -10.2, "gap_slope_with_log_volume_eV": 0.17, "least_direct_gap_slope_with_log_volume_eV": 0.63, "log_moment_slope_with_log_volume": 0.03, "hydrostatic_bulk_modulus_GPa": 16.7}, "ground_state": {"method": "r²SCAN+rVV10", "program": "dft", "energy_above_hull_meV_per_atom": 57, "band_gap_eV": 3.6, "magnetic_order": "antiferromagnetic"}, "notes_on_the_results": {"notes": ["With 2% less and more volume (steps of 0.02 in ln V), and the shape and atoms relaxed, in the same magnetic order, the pressure changes by +0.36 and −0.30 GPa, which is a bulk modulus of 16.7 GPa. Each 1% of volume changes a by 0.71%, b by 0.26% and c by 0.07%, and the angles too.", "The r²SCAN+rVV10 gap changes by −4 meV when squeezed and by +3 meV when stretched, so dE/d ln V is 0.17 eV and dE/dP is −10.2 meV per GPa.", "The least direct gap changes by −14 meV when squeezed and by +11 meV when stretched, so its dE/d ln V is 0.63 eV and its dE/dP is −37.5 meV per GPa.", "The integral of the spin density's size, which is 0.32 μB per atom, changes by −0.06% when squeezed and by +0.06% when stretched, so d ln m/d ln V is 0.03.", "A slope of under 1 eV in the volume is within the method's error, so even its sign is unsure."]}, "run_times": {"this_property": ["r²SCAN+rVV10 relaxation in a fixed cell, 9 runs (60 atoms, 60 k-points, spin-polarised): from 2.4 min (4 steps) to 4.3 min (6 steps) on 16 vCPUs (AMD EPYC), summing to 29 min.", "r²SCAN+rVV10 single point with band energies, 3 runs (60 atoms, 60 k-points, bands at 40 k-points, spin-polarised): 89 s to 2.3 min each on 16 vCPUs (AMD EPYC), summing to 5.7 min.", "Together these used 9.4 vCPU-hours."]}}